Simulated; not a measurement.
{"material": "amorphous Sb₄₃Te₅₇", "nominal_atomic_percent": {"Sb": 43.0, "Te": 57.0}, "how_its_cells_were_made": "A learned potential (a NEP) cooled 6 melts of about 100 atoms (starting temperature 1200 K) at 2.1 to 6.3 K/ps, under 0.3 GPa, and another, PET-MAD, annealed them. VASP, in r²SCAN+rVV10 without spin, then relaxed each glass's atoms and volume at 0 K. The melts were cooled under a load, which was chosen to bring six trial glasses near their measured densities. So fast a quench leaves more disorder than a real glass has, and the composition may really crystallise or unmix.", "cell": "Number 2 of 6. One cell's values scatter about the glass's.", "atoms_in_the_cell": {"Sb": 44, "Te": 58}, "structure": {"method": "A learned potential's quench, last relaxed in r²SCAN+rVV10 by our DFT code.", "cubic_cell_side_angstrom": 15.399, "positions_angstrom": {"Sb": [[3.41, 6.82, 15.07], [5.56, 15.39, 4.14], [7.06, 5.45, 11.84], [10.9, 7.27, 3.87], [1.62, 11.04, 10.88], [7.95, 2.51, 4.44], [14.65, 8.34, 6.28], [12.73, 7.15, 14.73], [14.91, 6.1, 4.45], [2.6, 5.38, 2.09], [8.86, 1.81, 12.24], [6.59, 13.4, 6.09], [15.3, 6.11, 14.05], [9.8, 8.65, 12.54], [15.03, 7.65, 10.15], [10.36, 4.38, 12.42], [12.72, 2.35, 15.14], [2.68, 5.37, 11.27], [14.92, 2.11, 3.45], [6.2, 6.12, 4.18], [5.65, 0.16, 14.79], [9.12, 1.56, 0.94], [1.37, 2.14, 14.15], [8.54, 2.36, 8.25], [4.26, 10.15, 8.88], [0.9, 12.35, 6.81], [8.65, 13.9, 9.44], [0.88, 15.27, 2.09], [1.69, 14.75, 5.0], [0.93, 4.73, 6.59], [12.28, 10.58, 2.26], [14.94, 10.59, 14.39], [13.0, 13.84, 11.32], [2.55, 0.88, 9.87], [3.81, 9.95, 3.94], [4.89, 12.15, 0.19], [13.7, 4.22, 7.77], [3.23, 9.93, 1.09], [6.27, 6.6, 0.17], [12.36, 14.34, 5.06], [12.35, 14.25, 1.27], [8.02, 6.2, 9.21], [8.03, 10.07, 6.51], [5.06, 13.41, 11.16]], "Te": [[12.18, 9.51, 5.15], [10.47, 4.25, 15.36], [6.44, 8.37, 2.35], [10.29, 4.54, 9.11], [7.09, 2.64, 14.74], [3.98, 11.49, 13.01], [2.97, 7.15, 4.27], [6.6, 11.2, 10.03], [6.36, 15.35, 8.62], [3.8, 13.3, 3.44], [15.24, 1.38, 10.27], [3.73, 4.26, 13.71], [12.86, 12.34, 7.02], [9.58, 11.48, 12.44], [3.61, 1.11, 6.03], [1.65, 7.05, 8.08], [5.61, 8.63, 6.91], [3.22, 0.45, 12.56], [10.47, 0.72, 9.98], [8.59, 4.89, 3.01], [14.95, 10.32, 9.03], [3.39, 3.52, 9.26], [14.45, 8.52, 1.16], [6.58, 2.86, 10.75], [1.27, 11.95, 0.82], [7.24, 14.24, 12.75], [14.82, 4.66, 11.65], [9.45, 8.56, 9.75], [14.74, 0.04, 14.85], [14.28, 13.22, 3.26], [10.25, 1.94, 5.91], [3.52, 12.64, 7.83], [9.33, 13.48, 6.73], [8.83, 7.41, 5.8], [6.59, 8.85, 13.69], [5.14, 4.19, 2.35], [14.07, 14.47, 8.79], [7.45, 10.92, 15.32], [7.42, 11.38, 4.05], [1.54, 8.71, 12.42], [12.38, 11.88, 14.9], [12.24, 1.67, 2.64], [2.93, 1.71, 1.04], [12.74, 8.75, 12.39], [6.4, 3.59, 6.51], [12.57, 4.64, 5.22], [10.42, 12.96, 3.03], [14.93, 4.08, 0.62], [11.38, 11.75, 10.28], [1.06, 10.59, 4.59], [14.6, 0.99, 6.01], [10.62, 0.11, 14.41], [4.92, 7.05, 10.88], [12.9, 6.94, 8.19], [12.67, 2.79, 12.0], [0.13, 12.89, 12.44], [7.35, 14.56, 1.46], [10.09, 8.9, 1.64]]}}, "density": {"method": "The volume that VASP's r²SCAN+rVV10 gave after the learned potential's quench.", "known_error": "It was about 4% under the measured density in 32 chalcogenide glasses and films.", "g_per_cm3": 5.8}, "thermal_conductivity": {"method": "Calculated by the harmonic theory of Allen and Feldman, in r²SCAN+rVV10 without spin, by our plane-wave PAW DFT code. That relaxed the cell's atoms again at its volume, to 0.003 eV/Å, and found its force constants by perturbation theory, at 300 eV and Γ. They were interpolated to 4×4×4 wavevectors. The long-ranged forces of the Born charges are left out in this cell, where the filled and empty levels at that k-point, which may be a defect's, lie within 0.5 eV, and the levels there are smeared by 0.05 eV. A mode's diffusivity sums its couplings to the others by the heat flux, and we gave that sum's delta function a Gaussian's standard deviation of 0.25 meV, which is four spacings of the lower half of the modes. The modes have Bose–Einstein statistics, and the structure is frozen at every temperature. Anharmonicity, the long free paths of sound waves, any electrons' heat and a film's interfaces are left out.", "known_error": "It usually reads low, and it failed its check on changes. For about 35 chalcogenide glasses and films at room temperature, it gave a median of about 0.75 of the measured value, and 0.6 to 1.15 for eight in ten. Most bulk selenides read about 0.7, as did Ge₂Sb₂Te₅, the best-measured film, while one laboratory's films and two Te-rich glasses mostly read high. It followed the changes among bulk Ge–Ga–Se glasses, but among like tellurides it did worse than assuming none. Other temperatures are unchecked, and many such glasses soften or crystallise below 600 K.", "at_300_k_w_per_m_k": 0.148, "along_x_y_and_z_at_300_k_w_per_m_k": [0.152, 0.144, 0.147], "by_temperature_w_per_m_k": {"100 K": 0.138, "150 K": 0.144, "200 K": 0.146, "250 K": 0.147, "300 K": 0.148, "400 K": 0.148, "500 K": 0.149, "600 K": 0.149}}, "notes_on_the_results": {"remarks": ["6 of the 6 melts showed Bragg peaks at first, and ended amorphous only when cooled again, faster."]}, "run_times": ["r²SCAN+rVV10 relaxation, perturbation theory and Allen–Feldman sums in our DFT code (102 atoms): 3,144 s on 16 vCPUs (AMD EPYC)."]}